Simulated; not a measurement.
{"formula": "CoNi2Zn4", "space_group": "I4/mmm", "property": "relaxed structure and formation energy", "method": {"name": "r²SCAN", "program": "dft", "known_error": "On magnetic metals in our tests, it missed measured formation enthalpies by 0.08 eV per atom and volumes by 2% on average. Its competing phases and elements may have used any of our builds. Put on one zero, their energies agreed within 0.13 meV per atom in nine of ten, but about one magnetic run in fifty ended in another state."}, "notes": ["A learned potential took the relaxation's first steps, and DFT finished it. No distortion of lower symmetry was looked for, except any that an order of spins or orbitals brings, so the crystal may be unstable against one.", "The hull is built from a list of measured and predicted phases of these elements, in the same method. Most of those were relaxed by a learned potential and then loosely by DFT, which in a few left the potential's cell as it was.", "In our tests the cohesive energies of 22 transition metals missed by 0.4 eV per atom on average, and a compound carries its elements' errors in proportion.", "The states at the Fermi level are averaged over about 0.1 eV.", "The formation energy is relative to ferromagnetic fcc Co (lower in r²SCAN than its usual form), ferromagnetic fcc Ni and hcp Zn.", "Our list of phases has no other structure of this formula, so none was compared.", "r²SCAN puts the magnetic metals Cr, Fe and Co too low in energy beside many of their compounds, so one that has been made can seem unstable, most of all where that element is among its competing phases. In our tests, the formation energies of CoSb, Co₂P, Zr₂Co, HfCo₂, FeGe, FeSi and Cr₃Si lay about 0.1 to 0.2 eV per atom above measured ones, but those of Pt's alloys with Cr or Fe (CrPt₃, FePt, FePt₃ and Fe₃Pt) lay about as far below."], "caution": "Some of these results are doubtful; see the notes after them.", "values": {"formation_energy_eV_per_atom": -0.096, "energy_above_hull_meV_per_atom": 93, "cohesive_energy_eV_per_atom": 2.94, "band_gap_eV": 0.0, "states_at_fermi_level_per_eV_per_atom": 0.37, "unenhanced_sommerfeld_coefficient_mJ_per_K2_per_mol_of_atoms": 0.88, "density_g_per_cm3": 8.08, "volume_Å3_per_atom": 12.85, "magnetic_order": "antiferromagnetic", "kind_of_order_is_decided_in_this_method": true, "net_moment_μB_per_formula_unit": 0.0, "dimensions_of_bonding": 3, "is_polar": false, "nearest_neighbours_Å": {"Co–Zn": 2.44, "Ni–Zn": 2.44}, "neighbours": {"Co": "8 Zn at 2.44 Å and 4 Ni at 2.80 Å [distorted cuboctahedron]", "Ni": "8 Zn at 2.44 Å and 2 Co at 2.80 Å", "Zn": "2 Co at 2.44 Å, 4 Ni at 2.44 Å and 6 Zn (4 at 2.80 and 2 at 2.86 Å)"}, "shortest_distances_of_other_pairs_Å": {"Ni–Ni": 2.86}, "lowest_mixture_of_other_formulas": [{"formula": "Ni16Zn53", "space_group": "Cmce", "share_of_atoms": 0.533, "formation_energy_eV_per_atom": -0.201, "structure_is_from": "the Materials Project"}, {"formula": "NiZn", "space_group": "P4/mmm", "share_of_atoms": 0.324, "formation_energy_eV_per_atom": -0.254, "structure_is_from": "the Materials Project"}, {"formula": "Co", "share_of_atoms": 0.143}], "energy_above_that_mixture_meV_per_atom": 93}, "structure": {"cell": {"a": 5.606, "c": 5.725}, "sites": [["Co", "2a", 0, 0, 0], ["Ni", "4c", 0, 0.5, 0], ["Zn", "8f", 0.25, 0.25, 0.25]], "relaxed_in": "r²SCAN", "before_relaxation": {"source": "a calculated one from the Alexandria database", "space_group": "I4/mmm", "cell": {"a": 5.6, "c": 5.985}, "sites": [["Co", "2a", 0, 0, 0], ["Ni", "4c", 0, 0.5, 0], ["Zn", "8f", 0.25, 0.25, 0.25]]}}, "notes_on_the_results": {"notes": ["Only some starts reach its moments, and DFT often gives such a metal moments that the real one lacks, so this one's may not be real."]}, "run_times": {"relaxation_and_ground_state": ["The learned potential PET-OMat, first guess at the structure, which DFT may not use (7 atoms): 10 s on 4 vCPUs (AMD EPYC).", "r²SCAN single point, 8 runs: from 8 s (7 atoms, 8×8×8 k-mesh, light settings) to 33 s (14 atoms, 256 k-points, spin-polarised, light settings) on 4 vCPUs (AMD EPYC), summing to 1.9 min.", "r²SCAN single point, 3 runs (14 atoms, spin-polarised): from 11 s (256 k-points, light settings) to 21 s (500 k-points) on 16 vCPUs (AMD EPYC), summing to 47 s.", "r²SCAN relaxation, 5 runs (spin-polarised): from 6 s (7 atoms, 8×8×8 k-mesh, 5 steps) to 24 s (14 atoms, 240 k-points, 5 steps) on 16 vCPUs (AMD EPYC), summing to 71 s.", "r²SCAN single point with band energies (14 atoms, 500 k-points, bands at 200 k-points, spin-polarised): 42 s on 16 vCPUs (AMD EPYC).", "Together these used 51 vCPU-minutes."]}}